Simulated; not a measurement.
{"title": "Electromigration barriers: the Lu adatom on Al3Lu(110)", "crystal": {"formula": "Al3Lu", "structure": "L12", "space group": "Pm-3m (221)", "r²SCAN conventional cell's edges in Å, and its angles": [4.16, 4.16, 4.16, 90.0, 90.0, 90.0]}, "face": "An ideal cut, bare and relaxed, with no search for a reconstruction or segregation. It has Al outermost. Of this plane's 2 ideal cuts it's the lowest in r²SCAN, at the exact composition. Those cuts are all between whole layers. A face with only part of its top layer wasn't among them, and can be lower.", "method": "Plane-wave PAW DFT, in a periodic slab of 84 atoms, 8.8 Å thick, with its lowest layers held, about 15 Å of vacuum and a dipole correction, at the perfect crystal's lattice at 0 K, with no spin–orbit coupling or zero-point energy. The learned potential PET-MAD proposed the starting structures, and gives none of the values. Structures and vibrations are r²SCAN's, without spin, with 0.25 eV of Gaussian smearing and k-points about 0.25 Å⁻¹ apart. Energies are single points on an interpolated mesh that is twice as fine, extrapolated from 0.15 eV of smearing to none, each with a search for lower electronic and magnetic states at 0.27 Å⁻¹. PBEsol and RPBE take those structures, scaled to their own volumes of the crystal. The smooth cutoff's middle is 360 eV in r²SCAN and 360 eV in the others. The vibrations of form 2, the saddle of hop 2 and the saddle of hop 3 were run separately, in 13 minutes on an H100, and aren't among its listed runs.", "lab_check": "This method missed its lab check. The main method differed from 11 measured barriers of a metal's own adatom, on faces of Al, Cu, Ir, Rh and W, by 22% on average (9 too high), and gave no value for 1 more. Our limit for passing is 20%. Vacancies, formation energies and compounds' faces are unchecked.", "our_tests": "In r²SCAN, on pure metals, larger slabs moved 47 defects' easiest barriers on average by 5% of their mean size (0.29 eV at most, and 8 by over 10%), their formation energies by 10% (0.22 eV, and 22), and 39 activation energies by 4% (0.28 eV, and 7). Denser k-points moved barriers and activation energies by under 1% on average, and δD's prefactor by up to twofold. Compounds' faces weren't tested so. A search can miss a lower form or route. ", "about": "As this defect travels it carries 1 Lu atom with it. A migration barrier is the highest saddle of the lowest route found on which the defect advances without end, over the lowest form that has the same atoms, which needn't lie on that route. How much it carries depends on its number too, so the activation energy adds its formation energy, with atoms taken from or given to the bulk. That is an effective energy at 300 °C, with the chemical potentials that the bulk's single defects set at the exact composition. δD is its number per area in equilibrium, with its vibrations' entropy, times its diffusion coefficient and an atom's volume, on a terrace with no steps or thermal expansion. Neither δD nor the activation energy is given where it forms for under 0.15 eV in this slab, since a face with so cheap a defect wouldn't stay as it was cut. Rates are from classical harmonic transition-state theory, with the forms in equilibrium with each other, and are poor for barriers under about 0.15 eV. All methods use r²SCAN's vibrations of all the free atoms, in which any mode under 0.7 THz counts as that, but for a saddle's unstable one. Diffusion is that of a walk on the listed hops. A hop with no prefactor of its own takes that of r²SCAN's limiting one, and a form with no vibrations of its own takes the entropy of r²SCAN's lowest. The walk's count of parallel paths can be threefold off. The temperatures stand for a working chip, an accelerated test and the hottest step in making its wiring, at zero pressure. The current's force isn't calculated here. Lengths are in Å, volumes in Å³, charges in e and moments in μB. Bader charges are rough, and are left out where the program found their basins unstable. In r²SCAN the Lu adatom on (110) rests at 0 K as Lu on Al's site and Al adatom, which is 0.08 eV lower, and its barrier counts from there.", "search": {"about": "The potential tried the extra atom's hops, alone and in exchange with a neighbour. The defect could have at most two further misplaced atoms or empty sites, within about 5 Å, and no deeper than 1.6 Å. That width left out its displaced neighbours. It sought no saddle over 7 eV. r²SCAN screened the likely hops by single points, and refined the lowest routes by climbing-image elastic bands.", "on the potential": {"forms": 9, "elastic bands": 69}, "in r²SCAN": {"single points": 25, "relaxations": 7, "elastic bands": 9}}, "supercell": [[12.4798, 0.0, 0.0], [0.0, 11.766, 0.0], [0.0, 0.0, 24.0]], "top layers of the clean face, in r²SCAN": {"Al": {"mean Bader charge": -0.24}, "Lu": {"mean Bader charge": 1.19}}, "forms, with energies over each method's lowest": [{"form": 1, "energy, eV": {"r²SCAN": 0.0, "PBEsol": 0.0, "RPBE": 0.0}, "in r²SCAN": {"parts": [{"part": "Lu on Al's site", "site's depth under the top": 0.0, "neighbours": {"Al": "1 at 2.97, 1 at 2.99, 1 at 3.05, 1 at 3.13, 1 at 3.26, 1 at 3.37", "Lu": "1 at 3.25, 1 at 3.31"}}, {"part": "Al adatom", "height over the top": 1.24, "straight beneath": "Al, 2.7 down", "neighbours": {"Al": "1 at 2.60, 1 at 2.69, 1 at 2.70, 1 at 2.79", "Lu": "1 at 2.97"}}], "the parts' distances from each other, from an antisite's lattice site": [3.08], "other atoms far off any site, with that distance": [["Lu", 0.66]], "structure": {"elements, in order": "Al30Lu6Al36Lu13", "positions": [[2.08, 1.4708, 6.5], [2.08, 4.4123, 6.5], [0.0, 2.9415, 7.9708], [2.08, 4.4123, 9.4415], [2.08, 1.4708, 9.4415], [2.08, 7.3538, 6.5], [2.08, 10.2953, 6.5], [0.0, 8.8245, 7.9708], [2.08, 10.2953, 9.4415], [2.08, 7.3538, 9.4415], [6.2399, 1.4708, 6.5], [6.2399, 4.4123, 6.5], [4.1599, 2.9415, 7.9708], [6.2399, 4.4123, 9.4415], [6.2399, 1.4708, 9.4415], [6.2399, 7.3538, 6.5], [6.2399, 10.2953, 6.5], [4.1599, 8.8245, 7.9708], [6.2399, 10.2953, 9.4415], [6.2399, 7.3538, 9.4415], [10.3998, 1.4708, 6.5], [10.3998, 4.4123, 6.5], [8.3198, 2.9415, 7.9708], [10.3998, 4.4123, 9.4415], [10.3998, 1.4708, 9.4415], [10.3998, 7.3538, 6.5], [10.3998, 10.2953, 6.5], [8.3198, 8.8245, 7.9708], [10.3998, 10.2953, 9.4415], [10.3998, 7.3538, 9.4415], [0.0, 0.0, 7.9708], [0.0, 5.883, 7.9708], [4.1599, 0.0, 7.9708], [4.1599, 5.883, 7.9708], [8.3198, 0.0, 7.9708], [8.3198, 5.883, 7.9708], [-0.0049, -0.0001, 10.9471], [2.0749, 1.5173, 12.5522], [2.089, 4.4158, 12.4221], [2.0861, 4.3991, 15.3222], [4.2676, 3.3304, 16.5079], [-0.0098, 5.8822, 10.9287], [2.0925, 7.3506, 12.4231], [2.0821, 10.2533, 12.4553], [0.012, 8.8004, 14.1287], [2.1022, 10.1579, 15.3189], [2.0923, 7.4191, 15.2465], [4.1565, -0.0047, 10.9375], [6.2174, 1.4856, 12.4348], [6.2335, 4.3701, 12.4551], [4.1, 2.9205, 13.857], [6.3213, 4.4436, 15.3682], [6.1328, 1.617, 15.3349], [4.1629, 5.8865, 10.9272], [6.2353, 7.3639, 12.4308], [6.2462, 10.2824, 12.4407], [4.164, 8.7896, 14.1026], [6.2254, 10.1803, 15.2719], [6.275, 7.4343, 15.2627], [8.3251, 0.0006, 10.9532], [10.4049, 1.4869, 12.4676], [10.4047, 4.3903, 12.4493], [8.2976, 2.96, 14.1794], [10.3945, 4.3334, 15.2661], [10.4913, 1.5747, 15.3079], [8.3285, 5.8803, 10.9278], [10.4039, 7.3848, 12.4439], [10.3872, 10.2821, 12.4482], [8.3324, 8.8362, 14.1292], [10.4091, 10.1989, 15.2702], [10.4046, 7.4232, 15.2625], [0.0691, 2.9403, 14.1169], [0.0076, 2.9375, 10.9808], [-0.0015, -0.0284, 13.872], [-0.0003, 8.8247, 10.9661], [0.004, 5.8834, 13.8562], [4.1488, 2.9385, 10.9436], [4.1639, -0.03, 13.8645], [4.1623, 8.8263, 10.9558], [4.1791, 5.8615, 13.8705], [8.3182, 2.9383, 10.9952], [8.2972, 0.025, 13.9223], [8.3205, 8.8236, 10.9642], [8.3243, 5.8927, 13.8443], [2.0378, 1.4651, 15.9174]]}}}, {"form": 2, "energy, eV": {"r²SCAN": 0.08, "PBEsol": 0.03, "RPBE": 0.03}, "in r²SCAN": {"parts": [{"part": "Lu adatom", "height over the top": 1.5, "straight beneath": "Al, 2.9 down", "neighbours": {"Al": "1 at 2.87, 4 at 2.90"}}], "its vibrations' entropy over form 1's, in k": -0.3, "its share of these defects at 300 °C": 0.03}}, {"form": 3, "energy, eV": {"r²SCAN": 0.3, "PBEsol": 0.26, "RPBE": 0.27}, "in r²SCAN": {"parts": [{"part": "Lu on Al's site", "site's depth under the top": 0.0}, {"part": "Al adatom", "height over the top": 1.15, "straight beneath": "Al, 2.6 down", "neighbours": {"Al": "1 at 2.65, 4 at 2.72"}}], "the parts' distances from each other, from an antisite's lattice site": [5.13], "other atoms far off any site, with that distance": [["Lu", 0.62]]}}, {"form": 4, "energy, eV": {"r²SCAN": 0.64, "PBEsol": 0.61, "RPBE": 0.53}, "in r²SCAN": {"parts": [{"part": "Lu on Al's site", "site's depth under the top": 0.0}, {"part": "Al adatom", "height over the top": 1.56, "straight beneath": "no atom", "neighbours": {"Al": "1 at 2.59, 1 at 2.87, 1 at 2.91", "Lu": "1 at 2.95, 1 at 3.11"}}], "the parts' distances from each other, from an antisite's lattice site": [3.48], "other atoms far off any site, with that distance": [["Lu", 0.79]]}}, {"form": 5, "energy, eV": {"r²SCAN": 0.93, "PBEsol": 0.8, "RPBE": 0.76}, "in r²SCAN": {"parts": [{"part": "Lu adatom", "height over the top": 1.58, "straight beneath": "Lu, 3.0 down", "neighbours": {"Al": "4 at 2.99", "Lu": "1 at 3.02"}}]}}], "hops, with energies likewise": [{"hop": 1, "from form": 4, "to form": 3, "moves": ["Al goes 2.54 Å"], "saddle, eV": {"r²SCAN": 0.73, "PBEsol": 0.64, "RPBE": 0.63}}, {"hop": 2, "from form": 1, "to form": 2, "moves": ["Al goes 3.0 Å, from off the sites to Al's site", "Lu goes 2.65 Å, from Al's site to off the sites"], "saddle, eV": {"r²SCAN": 0.84, "PBEsol": 0.75, "RPBE": 0.69}, "r²SCAN Vineyard prefactor from form 1, THz": 13.0}, {"hop": 3, "from form": 4, "to form": 1, "moves": ["Al goes 3.84 Å"], "saddle, eV": {"r²SCAN": 1.05, "PBEsol": 0.96, "RPBE": 0.89}, "r²SCAN Vineyard prefactor from form 1, THz": 22.0}, {"hop": 4, "from form": 3, "to form": 3, "moves": ["Al goes 2.72 Å, from off the sites to Al's site", "Al goes 2.72 Å, from Al's site to off the sites"], "saddle, eV": {"r²SCAN": 1.07, "PBEsol": 0.89, "RPBE": 0.9}, "r²SCAN Vineyard prefactor from form 1, THz": 17.0}, {"hop": 5, "from form": 1, "to form": 1, "moves": ["Al goes 2.71 Å, from off the sites to Al's site", "Al goes 2.71 Å, from Al's site to off the sites"], "saddle, eV": {"r²SCAN": 1.1, "PBEsol": 0.94, "RPBE": 0.93}, "r²SCAN Vineyard prefactor from form 1, THz": 59.0}, {"hop": 6, "from form": 5, "to form": 2, "moves": ["Lu goes 2.94 Å"], "saddle, eV": {"r²SCAN": 1.13, "PBEsol": 0.98, "RPBE": 0.98}, "r²SCAN Vineyard prefactor from form 1, THz": 8.3}], "directions": {"along [001]": {"the hops in one period of r²SCAN's route, each in some orientation and sense": [4, 1, 3, 2, 2, 3, 1], "limiting hop": {"r²SCAN": 4, "PBEsol": 5, "RPBE": 4}, "migration barrier, eV": {"r²SCAN": 1.07, "PBEsol": 0.94, "RPBE": 0.9, "spread": "0.17 eV, or 17% of their mean size"}, "each method's limiting saddle over the plain Lu adatom on (110), eV": {"r²SCAN": 0.98, "PBEsol": 0.91, "RPBE": 0.87}, "activation energy, with its formation, eV": {"r²SCAN": 1.9, "PBEsol": 1.79, "RPBE": 1.57, "spread": "0.32 eV, or 18% of their mean size"}, "rates": {"r²SCAN unstable mode, i THz": 1.8, "r²SCAN Vineyard prefactor from form 1, in the fixed cell, THz": 17.0, "prefactor in a method with another limiting hop or lowest form, from r²SCAN's vibrations of those, as used, THz": {"PBEsol": 59.0}, "log10 of the passages over one such saddle each way, per second, over the number of defects in the lowest form": {"100 °C": {"r²SCAN": -1.2, "PBEsol": 1.1, "RPBE": 1.1, "spread": 2.3}, "300 °C": {"r²SCAN": 3.9, "PBEsol": 5.5, "RPBE": 5.3, "spread": 1.6}, "400 °C": {"r²SCAN": 5.3, "PBEsol": 6.7, "RPBE": 6.5, "spread": 1.4}}}, "log10 of the defect's own diffusion coefficient at 300 °C, in cm²/s": {"r²SCAN": -10.9, "PBEsol": -9.6, "RPBE": -9.5}, "log10 of δD, in cm³/s": {"100 °C": {"r²SCAN": -34.0, "PBEsol": -32.1, "RPBE": -29.5, "spread": 4.5}, "300 °C": {"r²SCAN": -25.0, "PBEsol": -23.7, "RPBE": -22.0, "spread": 3.0}, "400 °C": {"r²SCAN": -22.5, "PBEsol": -21.4, "RPBE": -20.0, "spread": 2.5}}, "limiting saddle, in r²SCAN": {"moving atoms": [{"element": "Al", "off the straight line": 0.7, "neighbours": {"Al": "1 at 2.61, 1 at 2.67, 1 at 2.86, 1 at 2.87", "Lu": "1 at 2.89, 1 at 3.23"}, "Bader charge": -0.35}, {"element": "Al", "off the straight line": 0.7, "neighbours": {"Al": "1 at 2.61, 1 at 2.67, 1 at 2.86, 1 at 2.87", "Lu": "1 at 2.89, 1 at 3.23"}, "Bader charge": -0.35}], "structure": {"elements, in order": "Al30Lu6Al36Lu13", "positions": [[2.08, 1.4708, 6.5], [2.08, 4.4123, 6.5], [0.0, 2.9415, 7.9708], [2.08, 4.4123, 9.4415], [2.08, 1.4708, 9.4415], [2.08, 7.3538, 6.5], [2.08, 10.2953, 6.5], [0.0, 8.8245, 7.9708], [2.08, 10.2953, 9.4415], [2.08, 7.3538, 9.4415], [6.2399, 1.4708, 6.5], [6.2399, 4.4123, 6.5], [4.1599, 2.9415, 7.9708], [6.2399, 4.4123, 9.4415], [6.2399, 1.4708, 9.4415], [6.2399, 7.3538, 6.5], [6.2399, 10.2953, 6.5], [4.1599, 8.8245, 7.9708], [6.2399, 10.2953, 9.4415], [6.2399, 7.3538, 9.4415], [10.3998, 1.4708, 6.5], [10.3998, 4.4123, 6.5], [8.3198, 2.9415, 7.9708], [10.3998, 4.4123, 9.4415], [10.3998, 1.4708, 9.4415], [10.3998, 7.3538, 6.5], [10.3998, 10.2953, 6.5], [8.3198, 8.8245, 7.9708], [10.3998, 10.2953, 9.4415], [10.3998, 7.3538, 9.4415], [0.0, 0.0, 7.9708], [0.0, 5.883, 7.9708], [4.1599, 0.0, 7.9708], [4.1599, 5.883, 7.9708], [8.3198, 0.0, 7.9708], [8.3198, 5.883, 7.9708], [-0.0016, 0.0042, 10.934], [2.08, 1.4812, 12.4548], [2.0799, 4.3938, 12.5742], [0.038, 2.964, 14.1494], [2.08, 1.5816, 15.3137], [-0.0085, 5.8789, 10.9203], [2.08, 7.3509, 12.4101], [2.08, 10.2836, 12.389], [-0.0623, 8.8696, 13.8998], [2.08, 9.9587, 15.2569], [3.3864, 7.5514, 16.0679], [4.1615, 0.0042, 10.934], [6.2299, 1.5039, 12.4599], [6.2569, 4.392, 12.4574], [4.122, 2.964, 14.1493], [6.1866, 4.3274, 15.3], [6.2372, 1.5412, 15.2627], [4.1684, 5.879, 10.9203], [6.2623, 7.3931, 12.4535], [6.2376, 10.2857, 12.4431], [4.2223, 8.8696, 13.9], [6.228, 10.219, 15.3002], [6.1766, 7.5042, 15.4033], [8.3198, 0.0039, 10.9315], [10.4098, 1.5038, 12.4599], [10.3828, 4.3921, 12.4575], [8.3198, 2.9399, 14.1689], [10.453, 4.3272, 15.3001], [10.4026, 1.5411, 15.2626], [8.3198, 5.8854, 10.9615], [10.3774, 7.3932, 12.4536], [10.4022, 10.2857, 12.4431], [8.3199, 8.8475, 14.1601], [10.4119, 10.219, 15.3003], [10.463, 7.5041, 15.4032], [0.7741, 7.5516, 16.0676], [0.0117, 2.9505, 10.983], [0.0424, 0.0003, 13.8849], [-0.0019, 8.8197, 10.9386], [-0.0476, 5.9129, 13.834], [4.1482, 2.9505, 10.9829], [4.1176, 0.0003, 13.885], [4.1619, 8.8197, 10.9387], [4.2076, 5.9129, 13.8338], [8.3198, 2.9372, 10.9765], [8.3199, 0.0085, 13.8655], [8.3198, 8.8331, 10.9724], [8.3198, 5.8989, 13.9553], [2.08, 4.6078, 15.876]]}}}, "across [001]": {"the hops in one period of r²SCAN's route, each in some orientation and sense": [6, 6], "limiting hop": {"r²SCAN": 6, "PBEsol": 6, "RPBE": 6}, "migration barrier, eV": {"r²SCAN": 1.13, "PBEsol": 0.98, "RPBE": 0.98, "spread": "0.16 eV, or 15% of their mean size"}, "form 1 isn't on this route, whose barrier from its own lowest form is, in eV": {"r²SCAN": 1.05, "PBEsol": 0.94, "RPBE": 0.95}, "activation energy, with its formation, eV": {"r²SCAN": 1.96, "PBEsol": 1.83, "RPBE": 1.65, "spread": "0.31 eV, or 17% of their mean size"}, "rates": {"r²SCAN unstable mode, i THz": 1.2, "r²SCAN Vineyard prefactor from form 1, in the fixed cell, THz": 8.3, "log10 of the passages over one such saddle each way, per second, over the number of defects in the lowest form": {"100 °C": {"r²SCAN": -2.4, "PBEsol": -0.2, "RPBE": -0.3, "spread": 2.2}, "300 °C": {"r²SCAN": 3.0, "PBEsol": 4.3, "RPBE": 4.3, "spread": 1.3}, "400 °C": {"r²SCAN": 4.4, "PBEsol": 5.6, "RPBE": 5.6, "spread": 1.2}}}, "log10 of the defect's own diffusion coefficient at 300 °C, in cm²/s": {"r²SCAN": -12.4, "PBEsol": -11.1, "RPBE": -11.1}, "log10 of δD, in cm³/s": {"100 °C": {"r²SCAN": -35.7, "PBEsol": -33.7, "RPBE": -31.3, "spread": 4.4}, "300 °C": {"r²SCAN": -26.5, "PBEsol": -25.1, "RPBE": -23.6, "spread": 2.9}, "400 °C": {"r²SCAN": -23.9, "PBEsol": -22.7, "RPBE": -21.4, "spread": 2.5}}, "limiting saddle, in r²SCAN": {"moving atoms": [{"element": "Lu", "off the straight line": 0.05, "neighbours": {"Al": "2 at 2.79, 1 at 3.35, 2 at 3.56", "Lu": "1 at 3.17"}, "Bader charge": 0.97}], "structure": {"elements, in order": "Al30Lu6Al36Lu13", "positions": [[2.08, 1.4708, 6.5], [2.08, 4.4123, 6.5], [0.0, 2.9415, 7.9708], [2.08, 4.4123, 9.4415], [2.08, 1.4708, 9.4415], [2.08, 7.3538, 6.5], [2.08, 10.2953, 6.5], [0.0, 8.8245, 7.9708], [2.08, 10.2953, 9.4415], [2.08, 7.3538, 9.4415], [6.2399, 1.4708, 6.5], [6.2399, 4.4123, 6.5], [4.1599, 2.9415, 7.9708], [6.2399, 4.4123, 9.4415], [6.2399, 1.4708, 9.4415], [6.2399, 7.3538, 6.5], [6.2399, 10.2953, 6.5], [4.1599, 8.8245, 7.9708], [6.2399, 10.2953, 9.4415], [6.2399, 7.3538, 9.4415], [10.3998, 1.4708, 6.5], [10.3998, 4.4123, 6.5], [8.3198, 2.9415, 7.9708], [10.3998, 4.4123, 9.4415], [10.3998, 1.4708, 9.4415], [10.3998, 7.3538, 6.5], [10.3998, 10.2953, 6.5], [8.3198, 8.8245, 7.9708], [10.3998, 10.2953, 9.4415], [10.3998, 7.3538, 9.4415], [0.0, 0.0, 7.9708], [0.0, 5.883, 7.9708], [4.1599, 0.0, 7.9708], [4.1599, 5.883, 7.9708], [8.3198, 0.0, 7.9708], [8.3198, 5.883, 7.9708], [-0.0053, 0.0029, 10.9292], [2.0675, 1.4976, 12.4387], [2.0818, 4.3825, 12.4571], [-0.0246, 2.9635, 14.0584], [2.0773, 4.3131, 15.3113], [1.9058, 1.5956, 15.3328], [-0.0007, 5.889, 10.938], [2.0964, 7.364, 12.4454], [2.0847, 10.2644, 12.4819], [0.0225, 8.8452, 14.1675], [2.1395, 10.2628, 15.3659], [2.1002, 7.4833, 15.2855], [4.1599, -0.0056, 10.9323], [6.2524, 1.4976, 12.4386], [6.238, 4.3825, 12.4571], [4.1599, 2.9088, 14.1084], [6.2425, 4.3132, 15.3114], [6.414, 1.5958, 15.3327], [4.1599, 5.8728, 10.9411], [6.2235, 7.364, 12.4454], [6.2351, 10.2643, 12.482], [4.1599, 8.8225, 14.0515], [6.1803, 10.2627, 15.3659], [6.2195, 7.4833, 15.2856], [8.3251, 0.0029, 10.9293], [10.3998, 1.5039, 12.4319], [10.3998, 4.4075, 12.4467], [8.3445, 2.9635, 14.0584], [10.3998, 4.3189, 15.2877], [10.3998, 1.579, 15.277], [8.3205, 5.889, 10.938], [10.3998, 7.3867, 12.4523], [10.3998, 10.2821, 12.4277], [8.2973, 8.8452, 14.1675], [10.3998, 10.2213, 15.2571], [10.3998, 7.4545, 15.2671], [0.0008, 2.9504, 10.9588], [-0.0213, -0.003, 13.847], [0.0073, 8.8266, 10.9789], [0.0079, 5.9017, 13.8836], [4.1599, 2.9354, 10.9718], [4.16, 0.0212, 13.8542], [4.1599, 8.8211, 10.9543], [4.1599, 5.87, 13.8935], [8.319, 2.9505, 10.9588], [8.3411, -0.003, 13.847], [8.3125, 8.8266, 10.9789], [8.312, 5.9018, 13.8836], [4.16, 1.014, 16.8653]]}}}}, "for reference, copper's adatom on (111), calculated alike": {"migration barrier, eV": {"r²SCAN": 0.05, "PBEsol": 0.05, "RPBE": 0.05}, "activation energy, with its formation, eV": {"r²SCAN": 0.94, "PBEsol": 0.99, "RPBE": 0.75}}, "doubts": ["Some of these results are doubtful; see the notes after them."], "notes_on_the_results": {"doubts": ["The search found other magnetic states, lower by up to 0.03 eV in r²SCAN. Their energies are used, but their structures weren't relaxed again. r²SCAN tends to overstate metals' magnetism.", "In r²SCAN the Al adatom on (110) forms for under 0.15 eV, so in equilibrium this face wouldn't stay as it was cut."]}, "run_times": ["r²SCAN relaxation of the crystal, and its stresses in each functional, in the DFT code (4 atoms): 30 s on 16 vCPUs (AMD EPYC).", "r²SCAN relaxation of the clean face in the DFT code (14 atoms): 10 s on 16 vCPUs (AMD EPYC).", "r²SCAN relaxation, 7 runs (84 to 85 atoms): 37 to 105 s each on 16 vCPUs (AMD EPYC, Intel Xeon).", "r²SCAN single point, with a search for lower electronic states, in the DFT code, 12 runs (84 to 85 atoms): 201 to 1,701 s each on 16 vCPUs (AMD EPYC, Intel Xeon).", "PBEsol single point, with a search for lower electronic states, in the DFT code, 12 runs (84 to 85 atoms): 120 to 456 s each on 16 vCPUs (AMD EPYC, Intel Xeon).", "RPBE single point, with a search for lower electronic states, in the DFT code, 12 runs (84 to 85 atoms): 139 to 680 s each on 16 vCPUs (AMD EPYC, AMD EPYC 9755, Intel Xeon).", "r²SCAN vibrations in the DFT code (84 atoms): 376 s on 16 vCPUs (AMD EPYC).", "search for forms and paths on a learned potential (85 atoms): 379 s on 16 vCPUs (Intel Xeon).", "r²SCAN single points on proposed structures in the DFT code, 5 runs (85 atoms): 31 to 782 s each on 16 vCPUs (Intel Xeon).", "r²SCAN climbing-image elastic band in the DFT code, 4 runs (85 atoms): 430 to 1,257 s each on 16 vCPUs (Intel Xeon).", "r²SCAN climbing-image elastic band in the DFT code, 5 runs (85 atoms): 22 to 33 s each on one H100.", "r²SCAN relaxation (85 atoms): 10 s on one H100.", "r²SCAN vibrations, for some of the atoms, in the DFT code, 11 runs (85 atoms): 55 to 95 s each on one H100."]}